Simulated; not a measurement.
{"formula": "MgMn2AuN", "space_group": "P4/mmm", "property": "orbital make-up of the electronic states", "method": {"name": "r²SCAN, with Löwdin's projections of the states", "program": "our DFT code", "known_error": "In our tests on 61 crystals, our DFT code and VASP agreed within 0.05 eV on a centre and 1 point on a share nine times in ten, but another choice of orbitals often changes a share by 10 to 60% of itself, and typically moves a centre by 0.1 eV, or by 0.3 for an early metal's d and 0.7 for a metal's p."}, "notes": ["Our DFT code projects the states on free atoms' orbitals, made orthogonal by Löwdin's method, and our own script averages over energy, so counts and shares are approximate.", "A shell's centre is the mean energy of the middle 80% of its filled states, over all its element's atoms, and its marks are the means around their 10% and 90% points. Its count includes its share of the bonds, so a formally empty shell has one too.", "What a shell has below the lowest energy that is counted, as in the 2s bands of N, O and F, is left out, so its count can be short.", "Energies are from the Fermi level, and states are counted down to −12 eV. A shell may have gaps between its marks, so its centre is a mean and needn't be a level. Weight in a distant band can pull a mark far out, and the centre too.", "Densities of states are of both spins, and are converged to about 5%, except beside narrow peaks and in dips. Those at the Fermi level are averaged over about 0.1 eV, so beside a steep edge they take in its tail.", "These states are calculated without spin–orbit coupling, which would split Au 5d.", "The remaining notes are on the crystal's structure and ground state.", "r²SCAN can give a metal moments that are too large, or that the real one lacks, and can choose the wrong order.", "r²SCAN's large moments on Mn made several metals' volumes over 5% too large in our tests."], "caution": "Some of these results are doubtful; see the notes after them.", "structure": {"cell": {"a": 4.015, "c": 4.28}, "sites": [["Mg", "1a", 0, 0, 0], ["Mn", "2e", 0, 0.5, 0.5], ["Au", "1c", 0.5, 0.5, 0], ["N", "1b", 0, 0, 0.5]], "relaxed_in": "r²SCAN", "starting_structure": "a calculated one from the Alexandria database"}, "values": {"filled_shells": {"Mn 3d": {"electrons_per_atom": 5.5, "centre_eV": -3.53, "lower_mark_eV": -5.9, "upper_mark_eV": -1.5}, "Au 5d": {"electrons_per_atom": 9.8, "centre_eV": -5.22, "lower_mark_eV": -6.0, "upper_mark_eV": -4.0}, "N 2p": {"electrons_per_atom": 4.6, "centre_eV": -5.27, "lower_mark_eV": -7.3, "upper_mark_eV": -2.2}}, "states_at_the_fermi_level_per_eV_per_atom": 0.35, "mean_states_per_eV_per_atom_in_ranges_from_the_fermi_level": {"−1.5 to 0 eV": 0.28, "−0.3 to 0 eV": 0.33, "0 to 0.3 eV": 0.38, "0 to 1.5 eV": 0.55}, "shares_at_the_fermi_level_percent": {"Mn 3d": 48, "N 2p": 5, "Au 5d": 2, "the rest": 45}, "states_at_the_fermi_level_per_eV_per_atom_of_its_element": {"Mn 3d": 0.42, "Au 5d": 0.039, "N 2p": 0.096}}, "ground_state": {"method": "r²SCAN", "program": "our DFT code", "energy_above_hull_meV_per_atom": 29, "magnetic_order": "antiferromagnetic"}, "notes_on_the_results": {"notes": ["Within 1.5 eV of the Fermi level the density of states, per eV and atom and averaged over about 0.1 eV, is highest (0.80) at the upper end of that range. Within 1.5 eV of the Fermi level it is lowest (0.22) at −1.10 eV.", "The rest of the states lies in shells that aren't named, such as most elements' outer s, or in no orbital, as between the atoms. At the Fermi level it is so large that the named shells are a poor description. Most metals' empty p shells aren't projected on, so their neighbours' counts and shares take in part of that weight."]}, "run_times": {"this_property": ["Our DFT code, r²SCAN single point with density of states (5 atoms, 648 k-points, 3,840-point k-mesh for the density of states, spin-polarised): 12 s on 16 vCPUs (AMD EPYC)."]}}